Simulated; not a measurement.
{"formula": "La2FeSnO6", "space_group": "R-3", "property": "orbital make-up of the electronic states", "method": {"name": "r²SCAN+U (U = 2.5 eV on Fe), with Löwdin's projections of the states", "program": "our DFT code", "known_error": "In our tests on eleven compounds of Cr to Ni, VASP's U, which acts on other orbitals than our DFT code's, gave the d states 1 to 9 points more of the valence edge, in one made the lowest empty state another band's, and moved the d states' centre up by up to 0.4 eV and the anion's p down by up to 0.6 in the five where those were compared, while another choice of orbitals often changes a share by 10 to 60% of itself."}, "notes": ["Our DFT code projects the states on free atoms' orbitals, made orthogonal by Löwdin's method, and our own script averages over energy, so counts and shares are approximate.", "A shell's centre is the mean energy of the middle 80% of its filled states, over all its element's atoms, and its marks are the means around their 10% and 90% points. Its count includes its share of the bonds, so a formally empty shell has one too.", "What a shell has below the lowest energy that is counted, as in the 2s bands of N, O and F, is left out, so its count can be short.", "Energies are from the valence-band top, and states are counted down to −12 eV, or −17 for Sn 5s. A shell may have gaps between its marks, so its centre is a mean and needn't be a level. Weight in a distant band can pull a mark far out, and the centre too.", "The U lowers the filled states of the shell that it acts on and raises the empty ones, so these figures depend on its size.", "The shares of the highest filled and the lowest empty state are means over any states that are degenerate with them. Those within 0.3 eV can differ, since a flatter band nearby can outweigh that state.", "The rest of the states lies in shells that aren't named, such as most elements' outer s, or in no orbital, as between the atoms. At the lowest empty state it is so large that the named shells are a poor description. Most metals' empty p shells aren't projected on, so their neighbours' counts and shares take in part of that weight.", "The d shell of La is wide enough to take in part of the neighbours' states, so its weight in the filled states can be too high.", "The f shell of La is empty in the free atom, so its count is mixed in from other states, and its weight in the filled states depends much on the projection.", "r²SCAN puts the empty f levels of La too low, so their share of the lowest empty states can be too high.", "These states are calculated without spin–orbit coupling, which would split Sn 5p.", "The remaining notes are on the crystal's structure and ground state.", "In our tests on oxides, the gap in r²SCAN with a U missed measured ones by 0.5 eV on average, and was about as often too wide as too narrow.", "r²SCAN+U can choose the wrong magnetic order, or give one to a crystal that really has none."], "caution": "The crystal's structure or ground state is in some doubt; see the notes after the results.", "values": {"filled_shells": {"La 5d": {"electrons_per_atom": 1.2, "centre_eV": -4.27, "lower_mark_eV": -6.2, "upper_mark_eV": -2.8}, "La 4f": {"electrons_per_atom": 0.2, "centre_eV": -3.5, "lower_mark_eV": -5.5, "upper_mark_eV": -2.2}, "Fe 3d": {"electrons_per_atom": 6.1, "centre_eV": -3.53, "lower_mark_eV": -6.0, "upper_mark_eV": -0.4}, "Sn 5s": {"electrons_per_atom": 0.6, "centre_eV": -8.19, "lower_mark_eV": -9.1, "upper_mark_eV": -5.7}, "Sn 5p": {"electrons_per_atom": 0.8, "centre_eV": -5.61, "lower_mark_eV": -6.5, "upper_mark_eV": -3.6}, "O 2p": {"electrons_per_atom": 5.0, "centre_eV": -3.86, "lower_mark_eV": -6.2, "upper_mark_eV": -2.4}}, "shares_within_0.3_eV_of_the_valence_band_top_percent": {"Fe 3d": 84, "O 2p": 12, "La 5d": 2, "La 4f": 1, "the rest": 1}, "shares_within_0.3_eV_of_the_conduction_band_bottom_percent": {"Fe 3d": 37, "La 4f": 26, "La 5d": 12, "Sn 5s": 8, "O 2p": 6, "Sn 5p": 1, "the rest": 11}, "shares_of_the_highest_filled_state_percent": {"Fe 3d": 83, "O 2p": 14, "La 5d": 1, "La 4f": 1, "the rest": 1}, "shares_of_the_lowest_empty_state_percent": {"Sn 5s": 20, "O 2p": 14, "La 4f": 7, "the rest": 59}}, "structure": {"cell": {"a": 5.811, "c": 13.518}, "sites": [["La", "6c", 0, 0, 0.2489], ["Fe", "3a", 0, 0, 0], ["Sn", "3b", 0, 0, 0.5], ["O", "18f", 0.0113, 0.4146, 0.2514]], "relaxed_in": "r²SCAN+U (U = 2.5 eV on Fe)", "starting_structure": "a calculated one from the Alexandria database"}, "ground_state": {"method": "r²SCAN+U", "program": "our DFT code", "energy_above_hull_meV_per_atom": 49, "magnetic_order": "antiferromagnetic"}, "notes_on_the_results": {"notes": ["The remaining notes are on the crystal's structure and ground state.", "The lowest calculated mixture of competing phases rests on the fitted energy of Fe, with which that metal's compounds are usually off by 0.1 eV for each of its atoms, and seldom by over 0.3. Alloys and other metal-rich compounds of Fe are left out in r²SCAN+U, and one of them might lower the mixture.", "The electrons with a U may settle in several states, and this is the lowest that a search found in this cell."]}, "run_times": {"this_property": ["Our DFT code, r²SCAN+U single point with density of states (20 atoms, 75 k-points, 700-point k-mesh for the density of states, spin-polarised): 5.9 min on 16 vCPUs (AMD EPYC)."]}}